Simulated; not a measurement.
{"formula": "Ca2Mn2C2N", "space_group": "C2/m", "property": "Bader charges", "method": {"name": "r²SCAN, with Bader's analysis of the density", "program": "our DFT code", "known_error": "In our tests on over 100 crystals, our DFT code's and VASP's mean charges of an element differed by 0.01 e in the median, and by about 0.3 e at most, in perchlorates, where our DFT code's match a calculation with all the electrons."}, "notes": ["A Bader charge is not an oxidation state: in a salt it's usually smaller, and in an alloy it also counts how the atoms share the space.", "Our own script averages the atoms' charges, and gives any maximum of the density on a bond between two like atoms of a non-metal or metalloid to those atoms.", "Electrons between the atoms, as in an electride, count as an atom's unless the density has a maximum there.", "The remaining notes are on the crystal's structure and ground state.", "r²SCAN can give a metal moments that are too large, or that the real one lacks, and can choose the wrong order."], "values": {"mean_charges_e": {"Ca": 1.41, "Mn": 0.96, "C": -1.55, "N": -1.61}, "mean_basin_volumes_Å3": {"Ca": 13.1, "Mn": 10.9, "C": 16.8, "N": 13.3}}, "structure": {"cell": {"a": 10.222, "b": 3.439, "c": 5.63, "beta": 106.9}, "sites": [["Ca", "4i", 0.4009, 0, 0.696], ["Mn", "4i", 0.1573, 0, 0.9047], ["C", "4i", 0.3091, 0, 0.2175], ["N", "2a", 0, 0, 0]], "relaxed_in": "r²SCAN", "starting_structure": "a calculated one, made by putting other elements into a structure from the Materials Project or the Crystallography Open Database and relaxing it with the learned potential PET-OMat"}, "ground_state": {"method": "r²SCAN", "program": "our DFT code", "energy_above_hull_meV_per_atom": 68, "magnetic_order": "antiferromagnetic"}, "run_times": {"this_property": ["Our DFT code, r²SCAN single point with Bader charges (14 atoms, 448 k-points, spin-polarised): 53 s on 16 vCPUs (AMD EPYC)."]}}